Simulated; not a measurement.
{"formula": "Ge", "space_group": "Fd-3m", "property": "the optical frequencies, with the atoms that move in each", "method": {"name": "lattice dynamics at Γ, starting from the crystal as relaxed in MS2", "program": "VASP 6.6.1", "run_in": "MS2", "as_run": ["VASP calculated the vibrations at Γ from displacements in MS2, for the relaxed crystal."], "in_general": "The harmonic frequencies at the zone centre of the primitive cell are calculated in the ground state's own method and magnetic order, for a metal or an insulator. They leave out the longitudinal shift, anharmonicity and the rest of the zone, so they can't show that a crystal is stable. Against 15 or more crystals' measurements, r²SCAN's and HSE06's highest frequency was typically 2 or 3% off, more if soft. Our DFT code gives the force constants, or VASP the forces on displaced atoms, from which our own scripts take them. The scripts impose the crystal's symmetry and the acoustic sum rule, and find the modes."}, "notes": ["VASP calculated the vibrations at Γ from displacements in MS2, for the relaxed crystal."], "structure": {"origin_choice": 2, "cell": {"a": 5.638}, "sites": [["Ge", "8a", 0.125, 0.125, 0.125]], "relaxed_in": "MS2", "starting_structure": "a measured one from the Crystallography Open Database"}, "values": {"lowest_optical_vibration_at_Γ_in_cm⁻¹": 297, "highest_vibration_at_Γ_without_the_longitudinal_shift_in_cm⁻¹": 297}, "notes_on_the_results": {"notes": ["Optical vibrations at Γ in cm⁻¹: 297 (×3).", "The root mean square of all the frequencies at Γ, with the three acoustic ones as zero, is 210 cm⁻¹."]}, "run_times": {"this_calculation": ["VASP, MS2 forces in one displaced cell for Γ phonons (2 atoms, 1,024 k-points): 70 s on 16 vCPUs (AMD EPYC)."]}}